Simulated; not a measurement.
{"formula": "Cu2CoSiS4", "space_group": "I-42m", "property": "barrier to an ion's migration", "of": {"ion": "Cu", "charge": 1, "mechanism": "vacancy", "path": "the easiest that leads in all three directions"}, "method": {"name": "r²SCAN in a supercell, on paths from nudged elastic bands in the learned potential PET-OMat", "program": "The DFT code, with UPET 0.3.1 and ASE 3.30 for the paths", "known_error": ""}, "notes": ["The barrier is the least energy, above the lowest form of one isolated vacancy, at which the hops that were found join into one network in three directions. The energy to make the vacancy, its binding to other defects, and zero-point motion are left out.", "The supercell has 64 atoms and repeats every 10.4 Å, with the crystal's lattice held. The vacancy is made by removing Cu⁺, against a uniform background charge, so no polaron goes with it.", "The potential's own figures and the size corrections come from structures that the learned potential PET-OMat relaxed and DFT didn't. The potential was trained on PBE, and has no notion of charge.", "Each energy has its own size correction, for the strain between the defect and its periodic copies, which the potential finds in a cell of 320 atoms.", "PET-OMat takes no spins as input, and learned mostly from parallel ones.", "The search follows a limited number of forms and hops, and can miss a lower path.", "Fixed settings of the search for hops, unless a run says otherwise: BFGS relaxes the defect's forms to 0.015 eV/Å or for 150 steps, whichever comes first. Each hop is first relaxed halfway along, in up to 5 of the roomiest ways past the atoms in between. Only hops that may bear on a barrier, and a few more, get a band, by one of those ways. Another way gets one only if its middle lies below that band's top, so a lower way can be missed. A band starts with 5 to 9 images between its ends, and has springs of 1 eV/Å² and the improved tangent. FIRE moves it to 0.3 eV/Å or for 25 steps, and then, with its top image climbing and looser limits for the others, to 0.04 eV/Å or for 80 steps. A band that passes a resting place is split there. A top image that hasn't settled is then moved on its own, by BFGS. A hop is given up if its ends relax to other places, if over 0.12 eV/Å is left on its top image, or if an atom jumps over 2.2 Å between images. In a larger cell BFGS relaxes each form and saddle to 0.01 eV/Å or for 110 steps, with a saddle kept from moving along its unstable mode, or along its band if none is found. It counts as lost there if its fastest atom's distance to one of its 4 nearest neighbours changes by over 0.3 Å. Any band still running 120 minutes into the search is stopped, and so is any relaxation at 180 minutes.", "Fixed settings of the denser bands in PET-OMat: up to 12 hops that still have no saddle, and may decide the easiest path or the barrier that was asked for, get such bands from two starts, and keep the lower. Those have 7 to 35 images between their ends, whatever number the run has set, and springs of 5 eV/Å². FIRE moves them whole for up to 250 steps, and only then do their top images climb, by BFGS. They are given up 220 minutes into the search, and in this potential the search's other two limits on time are 180 minutes longer than usual.", "Fixed settings of DFT's correction of a hop: it takes up to 10 quasi-Newton steps, which start from the potential's force constants and move no atom over 0.2 Å. They end once the next is predicted to change the energy by under 0.02 eV, or 0.06 after the last that is allowed, and that change is added. A saddle whose first forces reach 0.15 eV/Å (rms) is also tested by a step off it, if any step is left.", "The remaining notes are on the crystal's structure and ground state.", "r²SCAN can choose the wrong magnetic order, or give one to a crystal that really has none."], "caution": "Some of these results are doubtful; see the notes after them.", "values": {"barrier_in_all_three_directions_eV": 1.29, "hops_calculated_in_DFT": [{"between": "two Cu sites", "length_Å": 5.21, "direction": "along c", "saddle_above_the_lowest_form_eV": 1.29}], "neighbours_of_the_moving_ion": {"at_the_limiting_saddle": "4 S at 2.17 to 2.53 Å and 2 Co at 2.66 Å", "nearest_other_atom_there": "Si at 2.76 Å", "nearest_S_there_had_they_not_moved": "1.98 to 2.58 Å", "nearest_S_when_it_is_on_its_lattice_site": "4 at 2.27 Å"}, "size_correction_in_the_barrier_eV": 0.0, "by_the_learned_potential_alone": {"barrier_in_all_three_directions_eV": 1.14, "energies_along_the_limiting_hop_without_size_correction_eV": [0.0, 0.21, 0.68, 1.03, 1.14, 1.11, 1.13, 1.02, 0.69, 0.21, 0.0], "limiting_hop_bows_by_Å": 0.0}}, "structure": {"cell": {"a": 5.195, "c": 10.42}, "sites": [["Cu", "4d", 0, 0.5, 0.25], ["Co", "2a", 0, 0, 0], ["Si", "2b", 0, 0, 0.5], ["S", "8i", 0.2376, 0.2376, 0.3785]], "relaxed_in": "r²SCAN", "starting_structure": "a measured one from the Crystallography Open Database"}, "ground_state": {"method": "r²SCAN", "program": "dft", "energy_above_hull_meV_per_atom": 0, "magnetic_order": "antiferromagnetic"}, "notes_on_the_results": {"notes": ["For the vacancy, DFT's energy is that of a structure which the potential relaxed and DFT didn't, since DFT's forces on it were already small. The path also needs 1 other kind of hop, with a lower saddle, which this calculation left to the potential.", "The supercell's net moment is 0.0 μB with the vacancy at rest, and 0.0 at the saddle. Each was started from one pattern of spins, and other states of the spins or orbitals, which weren't searched, could shift the barrier.", "On the potential's vacancy and saddle, r²SCAN found forces of 0.07 eV/Å (rms). Relaxing the saddle in r²SCAN moved atoms by up to 0.04 Å. That took 1 step for the saddle.", "Of 3 candidate hops, the potential has a finished band for each. With no correction for the cell's size, it has the limiting hop's top at 1.14 eV. The lowest hops that this calculation left to the potential are one of 3.67 Å along ⟨110⟩, with its top at 0.79 eV; one of 5.20 Å along a, at 1.36 eV.", "The easiest path, which crosses the crystal in the ab plane, takes 0.89 eV, by a calculation that rests partly on structures which only the potential relaxed.", "In the supercell the potential has 0.79 eV for the saddle that limits its own easiest path, and on the same structures, with no atom moved, a second potential, MACE-MPA-0, has 0.71 eV.", "The remaining notes are on the crystal's structure and ground state.", "Without a U, the gap in r²SCAN of a compound with moments on an open d shell can be several times too narrow."]}, "run_times": {"this_property": ["The learned potential PET-OMat, relaxations and nudged elastic bands for a vacancy's hops, then single points of the smaller cell in MACE-MPA-0 (63 atoms, at least 3 paths, minima and saddles relaxed again with 319 atoms): 3.0 min on 16 vCPUs (AMD EPYC).", "The learned potential PET-OMat, finite-difference Hessian to precondition DFT's steps, 2 runs (63 atoms): 26 to 40 s each on 4 vCPUs.", "r²SCAN single point, 3 runs (63 atoms, 9 k-points, spin-polarised, charged cell): 42 to 49 s each on 16 vCPUs (AMD EPYC), summing to 2.3 min.", "Together these used 89 vCPU-minutes."]}}